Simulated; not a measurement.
{"formula": "HfZr2Ni2Pd2P4", "space_group": "Pm", "property": "electric field gradients and quadrupole couplings", "method": {"name": "r²SCAN", "program": "our DFT code", "known_error": "In our tests on 74 crystals, 83 quadrupole couplings of various elements lay typically 10% from the measured ones, and within 25% four times in five, though small ones can be far off."}, "notes": ["The gradients are for atoms at rest. Vzz is the tensor's principal value of largest size. A coupling is the size of eQVzz/h, for the isotope's tabulated quadrupole moment Q (Stone, IAEA, INDC(NDS)-0833, 2021). A site's number counts its element's sites in the structure's order.", "Spin–orbit coupling is left out, which can move the gradients at and beside Hf. In our tests it moved some heavy elements' by next to nothing, and Bi's in Bi₂Se₃ by over half."], "caution": "Some of these results are doubtful; see the notes after them.", "structure": {"cell": {"a": 6.454, "b": 3.752, "c": 7.142, "beta": 91.36}, "sites": [["Hf", "1a", 0, 0, 0], ["Zr", "1b", 0.0543, 0.5, 0.6226], ["Zr", "1b", 0.5486, 0.5, 0.4687], ["Ni", "1a", 0.8969, 0, 0.3653], ["Ni", "1b", 0.159, 0.5, 0.2509], ["Pd", "1a", 0.3736, 0, 0.752], ["Pd", "1b", 0.671, 0.5, 0.881], ["P", "1a", 0.2582, 0, 0.4099], ["P", "1a", 0.7681, 0, 0.6694], ["P", "1b", 0.2779, 0.5, 0.9526], ["P", "1b", 0.7966, 0.5, 0.1997]], "relaxed_in": "r²SCAN", "starting_structure": "a calculated one from the Open Quantum Materials Database"}, "values": {"sites": {"Hf": {"Vzz_1e21_V_per_m2": 14.0, "asymmetry": 0.52, "Vzz_axis": "at 55° to its shortest bond (to P)", "isotope": "177Hf", "quadrupole_coupling_size_MHz": 1145, "highest_NQR_line_MHz": 238}, "Zr1": {"Vzz_1e21_V_per_m2": -2.68, "asymmetry": 0.67, "isotope": "91Zr", "quadrupole_coupling_size_MHz": 11.4, "highest_NQR_line_MHz": 3.19}, "Zr2": {"Vzz_1e21_V_per_m2": -3.89, "asymmetry": 0.06, "isotope": "91Zr", "quadrupole_coupling_size_MHz": 16.5, "highest_NQR_line_MHz": 4.96}, "Ni1": {"Vzz_1e21_V_per_m2": 3.81, "asymmetry": 0.02, "isotope": "61Ni", "quadrupole_coupling_size_MHz": 14.9, "highest_NQR_line_MHz": 7.46}, "Ni2": {"Vzz_1e21_V_per_m2": -2.19, "asymmetry": 0.28, "isotope": "61Ni", "quadrupole_coupling_size_MHz": 8.59, "highest_NQR_line_MHz": 4.35}, "Pd1": {"Vzz_1e21_V_per_m2": null}, "Pd2": {"Vzz_1e21_V_per_m2": null}, "P1": {"Vzz_1e21_V_per_m2": 4.74, "asymmetry": 0.18}, "P2": {"Vzz_1e21_V_per_m2": 3.39, "asymmetry": 0.05}, "P3": {"Vzz_1e21_V_per_m2": 0.81, "asymmetry": 0.89}, "P4": {"Vzz_1e21_V_per_m2": -5.44, "asymmetry": 0.7}}}, "ground_state": {"method": "r²SCAN", "program": "our DFT code", "energy_above_hull_meV_per_atom": 52, "magnetic_order": "none"}, "notes_on_the_results": {"notes": ["In 10²¹ V/m², Vzz comes out as +2.57 (asymmetry 0.67) at Pd1 and −4.49 (asymmetry 0.47) at Pd2. That isn't given as a value, since it's what is left of large parts that cancel, on which our codes have disagreed.", "The gradient at Ni1 and Ni2 is less sure than the known error says. In our repeats of gradients over 0.3 × 10²¹ V/m² that passed our other checks, our DFT code's and VASP's sizes differed by over a quarter at 17 of 48 sites of Ni and 12 of 44 of Ir, against 4% of all others.", "At Zr1, Zr2, Ni1, Ni2, P1, P2, P3 and P4, a coarser mesh of k-points may change the gradient by up to a quarter, or by 0.04 × 10²¹ V/m² where it is small.", "Where the asymmetry is near 1, Vzz's sign and axis say little."]}, "run_times": {"this_property": ["Our DFT code, r²SCAN single point with electric field gradients, 2 runs (11 atoms): 23 s (512 k-points) and 33 s (1,092 k-points) on 16 vCPUs (AMD EPYC)."]}}